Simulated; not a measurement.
{"formula": "AsTeS3", "space_group": "P2_1/c", "property": "surface energy and band edges", "of": {"face": "(0 1 1)", "termination": "S, with Te at 0.14 Å beneath it as cut"}, "method": {"name": "r²SCAN+rVV10 on a slab, with HSE06 for the band edges that are marked so", "program": "dft", "known_error": "In our tests on ten faces, ionisation energies were on average 0.4 eV off in HSE06 and 0.8 in r²SCAN, and up to 1.1 and 1.7 too low (MgO), and seven faces' affinities 0.3 and 0.4 eV off on average, and up to 0.9 and 1.2; the surface energy is untested."}, "notes": ["The band edges given are the crystal's own.", "The surface stress is rough: in our test on one face of a metal, it went from 0.8 to 1.9 N/m with the mesh and the thickness.", "Layers, chains or molecules can stay where the learned potential left them, with forces under the limit, so the outer atoms' moves are unsure.", "The cut breaks 6.0 Te–S (2.39 to 2.67 Å) bonds per nm², for the two new faces together.", "The slab is bare and stoichiometric. A learned potential (PET-OMat) chose its cut and starting positions, from which r²SCAN+rVV10 relaxed it, with its middle held. A reconstruction may have been missed.", "The values leave out spin–orbit coupling."], "caution": "Some of these results are doubtful; see the notes after them.", "values": {"surface_energy_J_per_m2": 0.31, "ionisation_energy_eV": 5.17, "electron_affinity_eV": 4.96, "ionisation_energy_hse06_eV": 5.3, "electron_affinity_hse06_eV": 4.87, "work_function_eV": 5.26, "gap_at_face_eV": 0.0, "tensile_surface_stress_averaged_over_directions_N_per_m": 0.8, "outer_atoms_move_out_from_slab_middle_A": {"S": -0.04}}, "structure": {"cell": {"a": 3.569, "b": 16.459, "c": 9.016, "beta": 91.26}, "sites": [["As", "4e", 0.2515, 0.1237, 0.4737], ["Te", "4e", 0.2913, 0.5839, 0.6313], ["S", "4e", 0.2465, 0.7059, 0.9482], ["S", "4e", 0.2528, 0.029, 0.6586], ["S", "4e", 0.2747, 0.0949, 0.0657]], "relaxed_in": "r²SCAN+rVV10", "starting_structure": "a calculated one from the Alexandria database", "slab": {"atoms": 60, "thickness_A": 23.7, "surface_cell": {"a": 3.57, "b": 18.77, "gamma": 90.6}}}, "ground_state": {"method": "r²SCAN+rVV10", "program": "dft", "energy_above_hull_meV_per_atom": 113, "magnetic_order": "none"}, "notes_on_the_results": {"notes": ["Relaxing forms new Te–S bonds of 2.22 Å in place of severed ones.", "It moves S atoms by up to 2.6 Å, so the values are of a face that has rearranged, and may no longer end as it was cut.", "The face has states of its own at the Fermi level. Moments or a larger reconstruction could open a gap and lower the energy.", "HSE06 was run on a mesh that is coarse for a slab with no gap, so its band edges are less sure.", "Another cut of this face, which the learned potential puts about as low or lower, wasn't calculated to the end or failed a check.", "The remaining notes are on the crystal's structure and ground state.", "In r²SCAN+rVV10, a gap as narrow as this crystal's is often half the real one, or less."]}, "run_times": {"this_property": ["The learned potential PET-OMat, first guess at the structure, which DFT may not use (20 atoms): 8 s on 4 vCPUs (Intel Xeon).", "The learned potential PET-OMat, screening and relaxations of candidate slabs, 3 runs (at most 128 atoms): from 2.9 min (1 face) to 11 min (13 faces) on 16 vCPUs, summing to 17 min.", "r²SCAN+rVV10 relaxation in a fixed cell, 10 runs (cell with vacuum): from 43 s (20 atoms, 21 k-points, 16 steps) to 14 min (60 atoms, 22 k-points, 28 steps) on 16 vCPUs (AMD EPYC), summing to 36 min.", "r²SCAN+rVV10 single point, 15 runs: from 9 s (20 atoms, 96 k-points) to 2.6 min (60 atoms, 48 k-points, cell with vacuum) on 16 vCPUs (AMD EPYC), summing to 17 min.", "HSE06 single point with band energies (20 atoms, 28 k-points, bands at 4 k-points): 30 s on 32 vCPUs (AMD EPYC).", "HSE06 single point with band energies (20 atoms, 28 k-points, bands at 5 k-points): 41 s on 32 vCPUs (AMD EPYC).", "r²SCAN+rVV10 single point with band energies (20 atoms, 32 k-points, bands at 1 k-point): 7 s on 16 vCPUs (AMD EPYC).", "HSE06 single point, 2 runs (40 atoms, cell with vacuum): 2.0 min (6 k-points) and 3.2 min (12 k-points) on 16 vCPUs (AMD EPYC).", "Together these used 21 vCPU-hours.", "These runs were for 4 cuts of its faces together."]}}